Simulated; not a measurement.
{"formula": "V6AuSn", "space_group": "Pm-3", "property": "electric field gradients and quadrupole couplings", "method": {"name": "r²SCAN", "program": "dft", "known_error": "In our tests on 74 crystals, none a known magnet or with a U, 83 quadrupole couplings lay typically 10% from the measured ones, but small ones can be far off, and in four salts with nearly degenerate d orbitals Fe's Mössbauer splittings were mostly 1.6 to 3 times too large."}, "notes": ["The gradients are for atoms at rest. Vzz is the tensor's principal value of largest size. A coupling is the size of eQVzz/h, for the isotope's tabulated quadrupole moment Q (Stone, IAEA, INDC(NDS)-0833, 2021).", "Spin–orbit coupling is left out, which can move the gradients at and beside Au and Sn. In our tests it moved some heavy elements' by next to nothing, and Bi's in Bi₂Se₃ by over half.", "The gradients are those of the magnetic state, whose order, uneven filling of the orbitals or slight distortion can give a site a gradient or an asymmetry that the structure's symmetry forbids. Where it makes a site's atoms differ, the largest is given. An NQR line leaves out the hyperfine field of that order, which would split it.", "The remaining notes are on the crystal's structure and ground state.", "r²SCAN can give a metal moments that are too large, or that the real one lacks, and can choose the wrong order."], "caution": "Some of these results are doubtful; see the notes after them.", "structure": {"cell": {"a": 4.955}, "sites": [["V", "6f", 0.2459, 0, 0.5], ["Au", "1a", 0, 0, 0], ["Sn", "1b", 0.5, 0.5, 0.5]], "relaxed_in": "r²SCAN", "starting_structure": "a calculated one from the Open Quantum Materials Database"}, "values": {"sites": {"V": {"Vzz_1e21_V_per_m2": 1.57, "asymmetry": 0.63, "Vzz_axis": "at 83° to its shortest bond (to V)", "isotope": "51V", "quadrupole_coupling_size_MHz": 1.97, "highest_NQR_line_MHz": 0.404}, "Au": {"Vzz_1e21_V_per_m2": null}, "Sn": {"Vzz_1e21_V_per_m2": 2.09, "asymmetry": 0.0}}}, "ground_state": {"method": "r²SCAN", "program": "dft", "energy_above_hull_meV_per_atom": 19, "magnetic_order": "antiferromagnetic"}, "notes_on_the_results": {"notes": ["In 10²¹ V/m², Vzz comes out as +4.68 (asymmetry 0.00) at Au. That isn't given as a value, since this run lacks the harder PAW data that we use for that element.", "By Löwdin's projections, V's d orbitals hold 3.99 electrons, and dxy + dx²−y² − (dxz + dyz)/2 − dz² is +0.11, with z along the axis of Vzz. These counts move charge from anions to cations, so they compare only between sites with like neighbours, and to about 0.03 electron. A positive imbalance makes Vzz more positive, but uneven p orbitals, which aren't counted, often outweigh it.", "At Sn, a coarser mesh of k-points may change the gradient by up to a quarter, or by 0.04 × 10²¹ V/m² where it is small.", "The remaining notes are on the crystal's structure and ground state.", "In its magnetic order, a distortion strains the crystal by up to 1.4% and shifts atoms by up to 0.04 Å, which is averaged out in the structure that is given."]}, "run_times": {"this_property": ["r²SCAN single point with electric field gradients, 2 runs (8 atoms, spin-polarised): 1.8 min (1,458 k-points) and 3.6 min (3,456 k-points) on 16 vCPUs (AMD EPYC).", "r²SCAN single point (8 atoms, 686 k-points, spin-polarised): 63 s on 16 vCPUs (AMD EPYC).", "Together these used 1.7 vCPU-hours."]}}